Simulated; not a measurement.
{"formula": "TlIn3S5", "space_group": "C2/m", "property": "surface energy and band edges", "of": {"face": "(0 0 1)", "termination": "half a plane of In, with S at 0.55 Å beneath it as cut"}, "method": {"name": "r²SCAN on a slab, with HSE06 for the band edges that are marked so", "program": "dft", "known_error": "In our tests on ten faces, ionisation energies were on average 0.4 eV off in HSE06 and 0.8 in r²SCAN, and up to 1.1 and 1.7 too low (MgO), and seven faces' affinities 0.3 and 0.4 eV off on average, and up to 0.9 and 1.2; the surface energy is untested."}, "notes": ["The cut leaves half of one plane on each side, and a face that ends in a whole plane can have very different values.", "The slab is bare and stoichiometric. A learned potential (PET-OMat) chose its cut and starting positions, from which r²SCAN relaxed it, with its middle held. A reconstruction may have been missed.", "The remaining notes are on the crystal's structure and ground state.", "The gap in r²SCAN is typically 20 to 30% too narrow, by our tests."], "caution": "Some of these results are doubtful; see the notes after them.", "values": {"surface_energy_J_per_m2": 0.43, "ionisation_energy_eV": 5.92, "electron_affinity_eV": 3.79, "ionisation_energy_hse06_eV": 6.18, "electron_affinity_hse06_eV": 3.62, "gap_at_face_eV": 2.13, "tensile_surface_stress_averaged_over_directions_N_per_m": -0.6, "outer_atoms_move_out_from_slab_middle_A": {"In": -1.22}}, "structure": {"cell": {"a": 20.585, "b": 3.86, "c": 12.926, "beta": 121.52}, "sites": [["Tl", "4i", 0.2372, 0, 0.2987], ["In", "2a", 0, 0, 0], ["In", "2c", 0, 0, 0.5], ["In", "4i", 0.3374, 0, 0.0986], ["In", "4i", 0.4537, 0, 0.6947], ["S", "4i", 0.0725, 0, 0.8894], ["S", "4i", 0.113, 0, 0.4498], ["S", "4i", 0.239, 0, 0.8709], ["S", "4i", 0.4128, 0, 0.8442], ["S", "4i", 0.4357, 0, 0.3435]], "relaxed_in": "r²SCAN", "starting_structure": "a measured one from the Crystallography Open Database", "slab": {"atoms": 72, "thickness_A": 22.0, "surface_cell": {"a": 7.72, "b": 10.47, "gamma": 100.6}}}, "ground_state": {"method": "r²SCAN", "program": "dft", "energy_above_hull_meV_per_atom": 0, "magnetic_order": "none"}, "notes_on_the_results": {"notes": ["Relaxing moves In atoms by up to 1.2 Å, so the values are of a face that has rearranged, and may no longer end as it was cut.", "The cut breaks 7.6 In–S (2.60 to 2.72 Å) bonds per nm², besides 10.1 Tl–S (3.65 Å) contacts, for the two new faces together.", "The values leave out spin–orbit coupling, which takes the crystal's gap from 2.13 to 2.10 eV, and can move both band edges.", "Another cut of this face, which the learned potential puts about as low or lower, wasn't calculated to the end or failed a check."]}, "run_times": {"this_property": ["The learned potential PET-OMat, first guess at the structure, which DFT may not use (18 atoms): 11 s on 4 vCPUs (Intel Xeon).", "The learned potential PET-OMat, screening and relaxations of candidate slabs, 3 runs (at most 128 atoms): from 80 s (1 face) to 12 min (14 faces) on 16 vCPUs (AMD EPYC), summing to 15 min.", "r²SCAN single point, 16 runs: from 11 s (18 atoms, 52 k-points) to 2.1 min (54 atoms, 70 k-points, cell with vacuum) on 16 vCPUs (AMD EPYC), summing to 13 min.", "r²SCAN single point, 3 runs: from 18 s (18 atoms, 36 k-points) to 31 s (36 atoms, 4 k-points, cell with vacuum) on 4 vCPUs, summing to 70 s.", "r²SCAN relaxation in a fixed cell, 6 runs (cell with vacuum): from 31 s (36 atoms, 10 k-points, 7 steps) to 86 s (162 atoms, 2 k-points, 6 steps) on 16 vCPUs (AMD EPYC), summing to 5.7 min.", "r²SCAN single point with band energies, 3 runs (cell with vacuum): from 53 s (54 atoms, 12 k-points, bands at 21 k-points) to 5.2 min (162 atoms, 4 k-points, bands at 14 k-points) on 16 vCPUs (AMD EPYC), summing to 7.2 min.", "r²SCAN single point with band energies, 2 runs (18 atoms, 24 k-points, bands at 1 k-point): 12 s each on 4 vCPUs (AMD EPYC).", "HSE06 single point with band energies (18 atoms, 24 k-points, bands at 2 k-points): 33 s on 16 vCPUs (AMD EPYC).", "HSE06 single point, 3 runs (cell with vacuum): from 56 s (36 atoms, 4 k-points) to 2.1 min (108 atoms, 1 k-point) on 16 vCPUs (AMD EPYC), summing to 4.3 min.", "Together these used 12 vCPU-hours.", "These runs were for 5 cuts of its faces together."]}}